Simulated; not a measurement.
{"formula": "Bi3InS6", "space_group": "P2_1/m", "property": "spin–orbit splittings at the band edges", "method": {"name": "r²SCAN with spin–orbit coupling", "program": "dft", "known_error": "In our tests on 11 semiconductors with no atom heavier than tellurium, r²SCAN's split-off energies were typically 5% under the measured ones (in Carrier and Wei, arXiv:cond-mat/0403409), while its gaps are usually too narrow, and its spin splittings have had only one test against measurement (Sakano et al., arXiv:1205.3005)."}, "notes": ["The bands, and so the gap, were made self-consistent with spin–orbit coupling, with no atom moved.", "The crystal has an inversion, which with time reversal keeps every level twofold, so no band's spins are split.", "Coordinates of k are in the reciprocal axes of the conventional cell.", "The remaining notes are on the crystal's structure and ground state.", "Without spin–orbit coupling, the gap in r²SCAN+rVV10 of a compound of Pb, Bi or Po can be far wider than the real one, as it is in PbTe and Bi₂Te₃.", "With spin–orbit coupling a gap in r²SCAN+rVV10 is usually too narrow, so it needn't be nearer the real one than the gap without."], "caution": "Some of these results are doubtful; see the notes after them.", "structure": {"cell": {"a": 9.125, "b": 3.938, "c": 13.692, "beta": 87.48}, "sites": [["Bi", "2e", -0.0026, 0.25, 0.1544], ["Bi", "2e", 0.4789, 0.25, 0.7119], ["Bi", "2e", 0.818, 0.25, 0.4685], ["In", "2e", 0.6648, 0.25, 0.9588], ["S", "2e", 0.0901, 0.25, 0.4067], ["S", "2e", 0.157, 0.25, 0.9815], ["S", "2e", 0.1956, 0.25, 0.6901], ["S", "2e", 0.4996, 0.25, 0.1108], ["S", "2e", 0.4651, 0.25, 0.4093], ["S", "2e", 0.8196, 0.25, 0.7988]], "relaxed_in": "r²SCAN+rVV10", "starting_structure": "a calculated one from the Alexandria database"}, "values": {"r²SCAN_gap_without_the_coupling_eV": 1.04, "r²SCAN_gap_with_the_coupling_eV": 0.64, "valence_top_at": "zone-boundary point k = (0.5, 0, 0)", "conduction_bottom_at": "Γ", "valence_spin_splitting_meV": 0, "valence_spin_splitting_coefficient_α_eV_Å": 0, "conduction_spin_splitting_meV": 0, "conduction_spin_splitting_coefficient_α_eV_Å": 0}, "ground_state": {"method": "r²SCAN+rVV10", "program": "dft", "energy_above_hull_meV_per_atom": 29, "magnetic_order": "none"}, "notes_on_the_results": {"notes": ["In so narrow a gap the coupling may have inverted the bands, which this calculation doesn't check.", "Without the coupling, neither edge is a threefold level that lies clear of the other bands, so no split-off energy is given.", "The remaining notes are on the crystal's structure and ground state.", "The crystal's relaxation moved far from the starting structure."]}, "run_times": {"this_property": ["r²SCAN single point (20 atoms, 20 k-points): 11 s on 4 vCPUs (AMD EPYC).", "r²SCAN single point (20 atoms, 72 k-points): 9 s on 16 vCPUs (AMD EPYC).", "r²SCAN single point with band energies, 2 runs (20 atoms, 20 k-points): 6 s (bands at 24 k-points) and 14 s (bands at 54 k-points) on 16 vCPUs (AMD EPYC).", "r²SCAN+SOC single point with band energies (20 atoms, 20 k-points, with a search for the band edges over many further k-points): 22 s on 16 vCPUs (AMD EPYC).", "Together these used 14 vCPU-minutes."]}}